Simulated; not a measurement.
{"formula": "EuRu2P2", "space_group": "I4/mmm", "property": "electric field gradients and quadrupole couplings", "method": {"name": "r²SCAN", "program": "dft", "known_error": "In our tests on 74 crystals, none a known magnet or with a U, 83 quadrupole couplings lay typically 10% from the measured ones, but small ones can be far off, and in four salts with nearly degenerate d orbitals Fe's Mössbauer splittings were mostly 1.6 to 3 times too large."}, "notes": ["The gradients are for atoms at rest. Vzz is the tensor's principal value of largest size. A coupling is the size of eQVzz/h, for the isotope's tabulated quadrupole moment Q (Stone, IAEA, INDC(NDS)-0833, 2021).", "Spin–orbit coupling is left out, which can move the gradients at and beside Eu. In our tests it moved some heavy elements' by next to nothing, and Bi's in Bi₂Se₃ by over half.", "We haven't compared a gradient at Eu with measurement, so the known error doesn't cover it.", "The gradients are those of the magnetic state, whose order, uneven filling of the orbitals or slight distortion can give a site a gradient or an asymmetry that the structure's symmetry forbids. Where it makes a site's atoms differ, the largest is given. An NQR line leaves out the hyperfine field of that order, which would split it.", "The remaining notes are on the crystal's structure and ground state.", "r²SCAN puts Eu's filled 4f levels too high, which narrows the gap of a compound of divalent Eu or closes it, and its volume can be 5% too small.", "r²SCAN can choose the wrong magnetic order in a metal."], "caution": "Some of these results are doubtful; see the notes after them.", "structure": {"cell": {"a": 4.024, "c": 10.776}, "sites": [["Eu", "2a", 0, 0, 0], ["Ru", "4d", 0, 0.5, 0.25], ["P", "4e", 0, 0, 0.3556]], "relaxed_in": "r²SCAN", "starting_structure": "a calculated one from the Materials Project"}, "values": {"sites": {"Eu": {"Vzz_1e21_V_per_m2": -8.65, "asymmetry": 0.0, "Vzz_axis": "along c", "isotope": "151Eu", "quadrupole_coupling_size_MHz": 189, "highest_NQR_line_MHz": 56.7}, "Ru": {"Vzz_1e21_V_per_m2": 4.56, "asymmetry": 0.0, "isotope": "101Ru", "quadrupole_coupling_size_MHz": 50.7, "highest_NQR_line_MHz": 15.2}, "P": {"Vzz_1e21_V_per_m2": 1.21, "asymmetry": 0.0}}}, "ground_state": {"method": "r²SCAN", "program": "dft", "energy_above_hull_meV_per_atom": 0, "magnetic_order": "ferromagnetic"}, "notes_on_the_results": {"notes": ["At Ru and P, a coarser mesh of k-points may change the gradient by up to a quarter, or by 0.04 × 10²¹ V/m² where it is small."]}, "run_times": {"this_property": ["r²SCAN single point with electric field gradients (5 atoms, 4,608 k-points, spin-polarised): 34 s on 16 vCPUs (AMD EPYC).", "r²SCAN single point with electric field gradients (5 atoms, 2,048 k-points, spin-polarised): 36 s on 4 vCPUs (AMD EPYC).", "Together these used 11 vCPU-minutes."]}}